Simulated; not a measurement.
{"subject": "A step of wet etching: the Si–N bond of Si(OH)₃–NH₂, attacked in water by HF with H₃PO₄, with 3 further water molecules", "context": "The cluster is a free molecule that stands for one site of silicon nitride, with no lattice to hold it. The etchant is met in hot phosphoric acid with a fluoride. Clusters and etchants are crossed systematically, so this needn't be a workable etch, and one step's rate isn't a film's etch rate.", "cluster_smiles": "O[Si:1](O)(O)[NH2:2]", "etchant_smiles": "[FH:3].OP(O)(O)=O", "numbered_atoms": "1 is the centre, 2 leaves it, and 3 or an atom like it attacks. Protons on N, O, S and halogens are free to move, so the names are of the starting forms.", "total_charge": 0, "method": {"search": "A learned potential (OrbMol-v2), with a correction for the solvent that we fitted to DFT, searched at random for the complexes, intermediates and saddles, with protons passing directly or by way of the other molecules. It kept only paths on which the named etchant breaks the named bond, though a water may bind the centre too, and which leave the cluster's other bonds whole. So an attack by another of the molecules, on another bond or on a capping group may be faster. Most of that search ran on a quicker network that we taught to copy the potential, which then refined the lowest. All structures are closed shells, so no path by way of radicals, or of the solid's own electrons and holes, was searched.", "structures_and_vibrations": "B3LYP-D4 in PySCF, in a C-PCM continuum of water with SMD's radii (but at least 2 Å for metals), then converged the lowest candidates, followed each saddle downhill to both its ends by relaxations in short steps, and gave the vibrations, by differences of its forces. Its basis is def2-SVP on H to F, and def2-TZVP on heavier atoms without the main groups' f functions, with diffuse functions on N, chalcogens and halogens. Every structure, vibration and energy here is from DFT or beyond. ", "energies": "Final energies are single points by PySCF, in the def2-TZVPD basis with density fitting, in SMD's continuum of water at 25 °C, with SMD18's radii for Br and I and at least 2 Å for each metal. Elements past Kr have def2's scalar-relativistic core potentials, and there is no other relativity, no spin–orbit coupling and no counterpoise correction. The second continuum is C-PCM, with 1.2 times the van der Waals radii (1.32 Å for H, and at least 2.4 Å for metals) and no surface tensions. The values in a vacuum are on the same structures. There most ions with two or more negative charges don't bind their last electrons, which only the basis holds in. CCSD(T) is a composite estimate of its basis limit in a vacuum, with ωB97M-V's solvation energy added: Hartree–Fock in quadruple zeta, MP2's correlation extrapolated from triple and quadruple zeta (both by PySCF), and Psi4's DLPNO-CCSD(T) less its local MP2 in triple zeta, with its normal cut-offs, but for a tight one on pairs and looser ones on triples. The bases are jun-cc-pV(n+d)Z for H, B to F and Al to Cl, cc-pwCVnZ for the d block, and aug-cc-pwCVnZ less its highest diffuse shell for the heavier p block, with core potentials from Cu on. The d block's outer cores and the heavier p block's d shells are correlated, and other cores are frozen. On 14 small reactions of ours, the local approximation was 0.014 eV (0.6% of their mean size) from canonical CCSD(T) on average, and at most 0.04 eV (3%), and bound every complex a little too weakly.", "charges_and_bond_orders": "Charges, Wiberg's bond orders (both in intrinsic atomic orbitals) and frontier levels are ωB97M-V's in SMD. Atoms are numbered by their lines in that point's own structure, and angles are in degrees.", "free_energies": "A free energy adds to each method's energy the zero-point and thermal terms of a rigid rotor and harmonic oscillator, with Grimme's free-rotor entropy for soft modes, at 1 mol/L. Each state is the lowest arrangement that was found for it, with no symmetry number or entropy of conformers, so values are for one bond. Changes of conformer and of hydrogen bonds, the moves of protons away from an intermediate's centre or within the reactants' and products' complexes, and a metal's uptake of water are all taken to be fast.", "barriers_and_rates": "The barrier is the largest rise in free energy along the path, from the separate reactants, their complex, or any intermediate that is reached before that rise's top. B3LYP-D4, with estimated thermal terms, judges which minima off the path are so reached. But where such a minimum seemed deep enough to raise the barrier, and its way in lay within about 30 kJ/mol of that top, ωB97M-V at 25 °C settles it for all methods. Every method's barrier is along the path that is lowest by ωB97M-V, which needn't be its own lowest. Rates are Eyring's, with no tunnelling or recrossing. The continuum is that of pure water at 25 °C at every temperature, which is a rough stand-in for a hot or concentrated bath, and its own entropy is counted in the energy. Bringing molecules together costs a gas's entropy here, so a barrier from the separate reactants probably grows too fast with temperature, by roughly 15 kJ/mol in 100 K, and these rates give no reliable activation energy."}, "known_errors": "These calculations missed their check against measurements, in every method. On 31 measured rates of molecules in water, ωB97M-V's barriers are 13 kJ/mol (17%) off on average, which is over a hundredfold in rate. It orders 49 of 53 clearly different pairs of molecules' rates rightly, but its differences are about as far off as the measured ones are large. Against 19 etch rates of Si, Ge and their compounds, each taken as one site's barrier, it's 27 kJ/mol (30%) off, and orders only 16 of 21 clear pairs rightly, so it doesn't predict selectivities. Its 22 activation energies are 30 kJ/mol (51%) too low on average. No molecule tested an oxidation, fluoride's attack on Si, or any bond of Si or Ge but Si–O, and nothing tested HfO₂, ZrO₂, a low-k film or any III–V compound but AlN. For Si–N bonds, ωB97M-V's barriers are 38 kJ/mol (40%) too low on average against six etch rates of silicon nitride, and they wrongly make it faster than silica in dilute HF. In our own tests, three new searches in place of the one, with an earlier and less thorough way of following them up, moved 102 barriers by 4 kJ/mol (6%) on average, 13 of them by over 10, and by at most 26. Converging and vibrating the structures again in a triple-zeta basis on every atom moved 21 smaller cases' barriers by 1.2 kJ/mol (1.4%) on average, and by at most 4. The forces leave out the grid's response. Adding it, on a finer grid, moved 34 structures' free energies by 0.3 kJ/mol on average (0.4% of a typical barrier), and by at most 3.", "separate_reactants": {"about": "The zero of every level is the cluster alone at 1 mol/L, and the etchant together with its waters at 1 mol/L, each in the continuum. That leaves out the coming together of HF and H₃PO₄ from a dilute bath, whose free energy is +3 kJ/mol by ωB97M-V at 1 mol/L, from three waters round each.", "cluster": {"centre": "Si2", "centre's_charge": 1.91, "centre's_neighbours": [{"atoms": "Si2–N1", "group": "NH₂, which leaves", "length_ang": 1.694, "bond_order": 0.83, "charge": -1.07, "hydrogen_bonds_accepted": 0}, {"atoms": "Si2–O3", "group": "OH", "length_ang": 1.649, "bond_order": 0.73, "charge": -0.92, "hydrogen_bonds_accepted": 0, "angle_from_the_leaving_atom": 118}, {"atoms": "Si2–O4", "group": "OH", "length_ang": 1.646, "bond_order": 0.74, "charge": -0.92, "hydrogen_bonds_accepted": 0, "angle_from_the_leaving_atom": 104}, {"atoms": "Si2–O5", "group": "OH", "length_ang": 1.644, "bond_order": 0.73, "charge": -0.92, "hydrogen_bonds_accepted": 0, "angle_from_the_leaving_atom": 111}], "highest_filled_eV": -10.012, "lowest_empty_eV": 0.642}, "etchant_with_its_waters": {"molecules": "H₃PO₄ + HF + 3 H₂O", "highest_filled_eV": -11.449}}, "mechanism": "associative: the centre takes a new group, and the bond breaks afterwards", "lowest_path_found": [{"point": "the reactants' complex", "molecules": "SiH₆NO₃⁺ + H₂PO₄⁻ + HF + 3 H₂O", "free_energy_at_25_C_kJ_per_mol": {"ωB97M-V": -6.7, "PBE0-D3(BJ)": -19.7, "r²SCAN-D4": -18.5, "LC-ωPBE-D3(BJ)": -11.0, "ωB97M-V in C-PCM": -9.6}, "energy_without_thermal_terms_by_ωB97M-V_kJ_per_mol": -75.3, "centre": "Si2", "centre's_charge": 1.95, "centre's_neighbours": [{"atoms": "Si2–N5", "group": "NH₃, which leaves", "length_ang": 1.827, "bond_order": 0.54, "charge": -0.82, "hydrogen_bonds_accepted": 0}, {"atoms": "Si2–O1", "group": "OH", "length_ang": 1.622, "bond_order": 0.79, "charge": -0.91, "hydrogen_bonds_accepted": 0, "angle_from_the_leaving_atom": 107}, {"atoms": "Si2–O3", "group": "OH", "length_ang": 1.61, "bond_order": 0.81, "charge": -0.93, "hydrogen_bonds_accepted": 0, "angle_from_the_leaving_atom": 106}, {"atoms": "Si2–O4", "group": "OH", "length_ang": 1.605, "bond_order": 0.83, "charge": -0.94, "hydrogen_bonds_accepted": 0, "angle_from_the_leaving_atom": 106}]}, {"point": "saddle 1", "what": "Between the two ends of its descents, Si2–F6 forms and H22 moves from F6 to O9.", "unstable_mode_per_cm": "256i", "that_mode_mostly_changes": ["F6–H22", "O9–H22", "Si2–F6"], "free_energy_at_25_C_kJ_per_mol": {"ωB97M-V": 1.6, "PBE0-D3(BJ)": 1.3, "r²SCAN-D4": -10.8, "LC-ωPBE-D3(BJ)": 3.9, "ωB97M-V in C-PCM": 6.2}, "energy_without_thermal_terms_by_ωB97M-V_kJ_per_mol": -70.1, "centre": "Si2", "centre's_charge": 1.91, "centre's_neighbours": [{"atoms": "Si2–N5", "group": "NH₃, which leaves", "length_ang": 1.86, "bond_order": 0.51, "charge": -0.78, "hydrogen_bonds_accepted": 0}, {"atoms": "Si2–O1", "group": "OH", "length_ang": 1.63, "bond_order": 0.78, "charge": -0.9, "hydrogen_bonds_accepted": 0, "angle_from_the_leaving_atom": 95}, {"atoms": "Si2–O3", "group": "OH", "length_ang": 1.626, "bond_order": 0.76, "charge": -0.9, "hydrogen_bonds_accepted": 1, "angle_from_the_leaving_atom": 99}, {"atoms": "Si2–O4", "group": "OH", "length_ang": 1.612, "bond_order": 0.81, "charge": -0.92, "hydrogen_bonds_accepted": 0, "angle_from_the_leaving_atom": 96}, {"atoms": "Si2–F6", "group": "F", "length_ang": 2.367, "bond_order": 0.16, "charge": -0.6, "hydrogen_bonds_accepted": 1, "angle_from_the_leaving_atom": 174}], "other_changing_bonds": [{"atoms": "F6–H22", "length_ang": 1.163, "bond_order": 0.38}, {"atoms": "O9–H22", "length_ang": 1.182, "bond_order": 0.44}]}, {"point": "intermediate 1", "what": "an adduct", "molecules": "SiH₆NO₃F + H₃PO₄ + 3 H₂O", "free_energy_at_25_C_kJ_per_mol": {"ωB97M-V": -47.9, "PBE0-D3(BJ)": -46.1, "r²SCAN-D4": -53.6, "LC-ωPBE-D3(BJ)": -47.4, "ωB97M-V in C-PCM": -41.4}, "energy_without_thermal_terms_by_ωB97M-V_kJ_per_mol": -129.7, "centre": "Si2", "centre's_charge": 1.91, "centre's_neighbours": [{"atoms": "Si2–N5", "group": "NH₃, which leaves", "length_ang": 1.961, "bond_order": 0.42, "charge": -0.77, "hydrogen_bonds_accepted": 0}, {"atoms": "Si2–O1", "group": "OH", "length_ang": 1.676, "bond_order": 0.67, "charge": -0.89, "hydrogen_bonds_accepted": 1, "angle_from_the_leaving_atom": 87}, {"atoms": "Si2–O3", "group": "OH", "length_ang": 1.675, "bond_order": 0.68, "charge": -0.89, "hydrogen_bonds_accepted": 1, "angle_from_the_leaving_atom": 87}, {"atoms": "Si2–O4", "group": "OH", "length_ang": 1.664, "bond_order": 0.73, "charge": -0.92, "hydrogen_bonds_accepted": 0, "angle_from_the_leaving_atom": 86}, {"atoms": "Si2–F6", "group": "F", "length_ang": 1.698, "bond_order": 0.52, "charge": -0.64, "hydrogen_bonds_accepted": 0, "angle_from_the_leaving_atom": 179}]}, {"point": "saddle 2", "what": "Between the two ends of its descents, Si2–N5 breaks.", "unstable_mode_per_cm": "159i", "that_mode_mostly_changes": ["Si2–N5"], "free_energy_at_25_C_kJ_per_mol": {"ωB97M-V": -23.3, "PBE0-D3(BJ)": -19.3, "r²SCAN-D4": -27.1, "LC-ωPBE-D3(BJ)": -15.8, "ωB97M-V in C-PCM": -20.4}, "energy_without_thermal_terms_by_ωB97M-V_kJ_per_mol": -89.6, "centre": "Si2", "centre's_charge": 1.98, "centre's_neighbours": [{"atoms": "Si2–N5", "group": "NH₃, which leaves", "length_ang": 2.831, "bond_order": 0.1, "charge": -0.85, "hydrogen_bonds_accepted": 0}, {"atoms": "Si2–O1", "group": "OH", "length_ang": 1.637, "bond_order": 0.73, "charge": -0.89, "hydrogen_bonds_accepted": 1, "angle_from_the_leaving_atom": 78}, {"atoms": "Si2–O3", "group": "OH", "length_ang": 1.638, "bond_order": 0.73, "charge": -0.89, "hydrogen_bonds_accepted": 1, "angle_from_the_leaving_atom": 79}, {"atoms": "Si2–O4", "group": "OH", "length_ang": 1.625, "bond_order": 0.78, "charge": -0.9, "hydrogen_bonds_accepted": 0, "angle_from_the_leaving_atom": 75}, {"atoms": "Si2–F6", "group": "F", "length_ang": 1.622, "bond_order": 0.61, "charge": -0.6, "hydrogen_bonds_accepted": 0, "angle_from_the_leaving_atom": 175}], "other_imaginary_modes_counted_as_real_per_cm": ["33i"]}, {"point": "the products' complex", "molecules": "SiH₃O₃F + H₂PO₄⁻ + NH₄⁺ + 3 H₂O", "free_energy_at_25_C_kJ_per_mol": {"ωB97M-V": -79.8, "PBE0-D3(BJ)": -84.0, "r²SCAN-D4": -89.8, "LC-ωPBE-D3(BJ)": -76.3, "ωB97M-V in C-PCM": -78.3}, "energy_without_thermal_terms_by_ωB97M-V_kJ_per_mol": -158.8, "centre": "Si2", "centre's_charge": 2.0, "centre's_neighbours": [{"atoms": "Si2–N5", "group": "NH₄, which leaves", "length_ang": 7.012, "bond_order": 0, "charge": -0.62, "hydrogen_bonds_accepted": 0}, {"atoms": "Si2–O1", "group": "OH", "length_ang": 1.629, "bond_order": 0.75, "charge": -0.92, "hydrogen_bonds_accepted": 1}, {"atoms": "Si2–O3", "group": "OH", "length_ang": 1.63, "bond_order": 0.76, "charge": -0.93, "hydrogen_bonds_accepted": 0}, {"atoms": "Si2–O4", "group": "OH", "length_ang": 1.619, "bond_order": 0.79, "charge": -0.95, "hydrogen_bonds_accepted": 0}, {"atoms": "Si2–F6", "group": "F", "length_ang": 1.604, "bond_order": 0.63, "charge": -0.58, "hydrogen_bonds_accepted": 0}]}], "barrier": {"at_25_C_kJ_per_mol": {"ωB97M-V": 24.6, "PBE0-D3(BJ)": 26.8, "r²SCAN-D4": 26.5, "LC-ωPBE-D3(BJ)": 31.6, "ωB97M-V in C-PCM": 21.0}, "range_over_the_methods_kJ_per_mol": 10.6, "that_range_as_percent_of_ωB97M-V's_barrier": 43, "by_ωB97M-V_it_runs": "from intermediate 1 to saddle 2", "its_parts_by_ωB97M-V_kJ_per_mol": {"energy_in_a_vacuum": 53.3, "the_continuum": -13.1, "zero_point_energy": -12.2, "thermal_enthalpy": 2.5, "minus_T_times_entropy": -5.9}, "the_same_rise_by_the_structures'_B3LYP-D4_kJ_per_mol": 18.7}, "rates": [{"celsius": 25, "barrier_by_ωB97M-V_kJ_per_mol": 24.6, "log10_of_the_rate_per_second_with_1_mol_per_L_of_etchant_with_its_parts_together": {"ωB97M-V": 8.5, "PBE0-D3(BJ)": 8.1, "r²SCAN-D4": 8.2, "LC-ωPBE-D3(BJ)": 7.2, "ωB97M-V in C-PCM": 9.1}}, {"celsius": 80, "barrier_by_ωB97M-V_kJ_per_mol": 23.8, "log10_of_the_rate_per_second_with_1_mol_per_L_of_etchant_with_its_parts_together": {"ωB97M-V": 9.3, "PBE0-D3(BJ)": 9.0, "r²SCAN-D4": 9.1, "LC-ωPBE-D3(BJ)": 8.3, "ωB97M-V in C-PCM": 9.9}}, {"celsius": 160, "barrier_by_ωB97M-V_kJ_per_mol": 29.8, "log10_of_the_rate_per_second_with_1_mol_per_L_of_etchant_with_its_parts_together": {"ωB97M-V": 9.4, "PBE0-D3(BJ)": 9.4, "r²SCAN-D4": 10.0, "LC-ωPBE-D3(BJ)": 9.1, "ωB97M-V in C-PCM": 8.8}}], "other_minima": [{"point": "intermediate 2", "what": "an adduct", "molecules": "SiH₇NO₃F⁺ + H₂PO₄⁻ + 3 H₂O", "free_energy_at_25_C_kJ_per_mol": {"ωB97M-V": -30.3, "PBE0-D3(BJ)": -31.4, "r²SCAN-D4": -39.8, "LC-ωPBE-D3(BJ)": -29.9, "ωB97M-V in C-PCM": -28.3}, "energy_without_thermal_terms_by_ωB97M-V_kJ_per_mol": -111.9, "centre": "Si2", "centre's_charge": 1.93, "centre's_neighbours": [{"atoms": "Si2–N5", "group": "NH₃, which leaves", "length_ang": 1.929, "bond_order": 0.46, "charge": -0.77, "hydrogen_bonds_accepted": 0}, {"atoms": "Si2–O1", "group": "OH₂", "length_ang": 1.835, "bond_order": 0.47, "charge": -0.72, "hydrogen_bonds_accepted": 0, "angle_from_the_leaving_atom": 174}, {"atoms": "Si2–O3", "group": "OH", "length_ang": 1.633, "bond_order": 0.78, "charge": -0.94, "hydrogen_bonds_accepted": 0, "angle_from_the_leaving_atom": 89}, {"atoms": "Si2–O4", "group": "OH", "length_ang": 1.652, "bond_order": 0.73, "charge": -0.92, "hydrogen_bonds_accepted": 0, "angle_from_the_leaving_atom": 88}, {"atoms": "Si2–F6", "group": "F", "length_ang": 1.636, "bond_order": 0.58, "charge": -0.6, "hydrogen_bonds_accepted": 0, "angle_from_the_leaving_atom": 88}]}], "net_reaction": {"about": "That bond's reaction with the neutral reagent, between separate molecules in the continuum with no explicit water, each at 1 mol/L but for water, which is pure. Against eight measured equilibria, ωB97M-V's net reactions are 28 kJ/mol (109%) too favourable for the four in which HF replaces a borate's OH, and 6 (47%) off on average for the rest. Against the NBS tables (Wagman et al., J. Phys. Chem. Ref. Data 11, Suppl. 2, 1982), ωB97M-V in SMD hydrates a lone HF 14 kJ/mol (43%) too weakly, and a water 4 kJ/mol (16%) too strongly, which by itself makes the side with HF too high.", "smiles": "F + N[Si](O)(O)O >> N + O[Si](O)(O)F", "free_energy_at_25_C_kJ_per_mol": {"ωB97M-V": -78.5, "PBE0-D3(BJ)": -75.1, "r²SCAN-D4": -83.5, "LC-ωPBE-D3(BJ)": -74.2, "CCSD(T)": -80.0, "ωB97M-V in C-PCM": -81.8}, "energy_without_thermal_terms_by_ωB97M-V_kJ_per_mol": -76.3}, "other_saddles_or_held_points": {"about": "These are the structures' own B3LYP-D4 energies, with no thermal terms, above the reactants' complex. None is on the paths above.", "list": [{"between": ["intermediate 2", "intermediate 1"], "is_a_saddle": true, "energy_kJ_per_mol": 6.5, "changing_bonds_ang": ["O–H 1.28", "O–H 1.14"]}, {"between": ["the products' complex", "intermediate 2"], "is_a_saddle": true, "energy_kJ_per_mol": 32.6, "changing_bonds_ang": ["Si–N 2.67", "O–H 1.56", "O–H 1.02"]}]}, "starts_in_the_search": 10056, "series": ["Si–NH₂, with NH₂ or OH on the centre, in which what changes is the number of OH groups on the centre", "Si(OH)₃ bound to N, in which what changes is the group that leaves", "M(OH)₃–NH₂, in which what changes is the element M", "Si(OH)₃–NH₂ with each etchant"], "structures_ang": {"the separate cluster": ["N -0.417 1.092 0.897", "Si 0.075 -0.104 -0.197", "O 1.586 -0.743 -0.027", "O -1.065 -1.280 -0.042", "O 0.206 0.508 -1.717", "H -0.840 0.843 1.788", "H 0.068 1.985 0.951", "H 1.810 -1.150 0.822", "H -0.874 -2.156 -0.409", "H -0.549 1.004 -2.066"], "the reactants' complex": ["O -0.606 -3.836 -0.913", "Si -0.161 -2.287 -0.729", "O 0.646 -1.894 -2.064", "O 0.537 -2.034 0.694", "N -1.683 -1.276 -0.735", "F -2.619 -1.096 1.890", "O 0.697 2.172 3.265", "P -0.013 1.302 2.130", "O -0.355 2.390 1.032", "O 1.021 0.330 1.626", "O -1.278 0.698 2.700", "O 2.977 0.992 -0.122", "O 1.475 0.613 -2.292", "O -0.916 1.400 -1.325", "H -0.950 -4.339 -0.159", "H 0.997 -0.966 -2.195", "H 0.710 -1.111 1.063", "H -1.482 -0.272 -0.961", "H -2.157 -1.279 0.192", "H -2.365 -1.599 -1.432", "H 0.105 2.776 3.745", "H -0.598 2.025 0.122", "H -2.019 -0.318 2.229", "H 3.252 1.908 0.035", "H 2.288 0.805 0.566", "H 2.109 0.809 -1.543", "H 1.903 0.909 -3.109", "H -0.059 1.229 -1.797", "H -1.457 1.945 -1.916"], "saddle 1": ["O 2.702 -1.627 1.340", "Si 1.889 -0.992 0.077", "O 0.491 -1.679 -0.386", "O 2.088 0.552 -0.344", "N 3.013 -1.709 -1.220", "F 0.610 -0.195 1.902", "O -1.501 -0.006 -1.112", "P -2.331 0.327 0.207", "O -1.346 0.916 1.248", "O -3.282 1.485 -0.257", "O -3.111 -0.845 0.699", "O 0.410 2.647 0.068", "O -1.942 3.508 -1.231", "O -1.259 -2.855 1.163", "H 2.347 -1.411 2.216", "H -0.744 -0.632 -0.957", "H 1.470 1.296 -0.118", "H 3.972 -1.344 -1.158", "H 3.085 -2.733 -1.153", "H -1.029 3.323 -0.911", "H 2.684 -1.500 -2.171", "H -0.386 0.318 1.591", "H -2.802 2.290 -0.651", "H -0.252 2.179 0.628", "H 0.797 3.332 0.635", "H -2.014 -2.229 1.039", "H -1.887 3.466 -2.198", "H -0.109 -2.182 0.253", "H -1.563 -3.701 0.800"], "intermediate 1": ["O 1.412 0.285 0.455", "Si 0.945 -1.145 1.194", "O -0.706 -1.413 1.275", "O 2.022 -2.071 2.061", "N 0.745 -0.099 2.841", "F 1.140 -2.066 -0.218", "O -1.812 0.791 -1.156", "P -1.859 1.700 0.130", "O -2.274 0.705 1.280", "O -0.384 2.194 0.389", "O -2.785 2.849 0.070", "O -0.211 1.362 -3.049", "O -1.987 -2.033 -1.041", "O 2.180 0.329 -2.169", "H 1.714 0.213 -0.483", "H -1.106 -1.842 0.477", "H 2.411 -2.805 1.563", "H 1.640 0.287 3.155", "H 0.383 -0.669 3.612", "H -0.107 2.317 -3.184", "H 0.104 0.694 2.737", "H -1.716 -0.133 1.342", "H 0.334 1.483 0.408", "H -1.172 1.071 -1.915", "H 0.682 1.034 -2.779", "H -2.045 -1.063 -1.173", "H -2.904 -2.325 -0.922", "H 2.966 0.878 -2.321", "H 2.387 -0.527 -2.578"], "saddle 2": ["O 1.577 0.234 0.235", "Si 1.023 -1.218 0.753", "O -0.608 -1.222 0.907", "O 1.872 -1.950 1.930", "N 0.694 0.410 3.045", "F 1.305 -2.219 -0.492", "O -1.751 1.981 -1.314", "P -1.486 2.300 0.195", "O -1.968 1.063 1.053", "O 0.076 2.430 0.406", "O -2.180 3.534 0.612", "O -0.769 -0.017 -2.543", "O -1.816 -2.274 -1.220", "O 2.026 0.311 -2.386", "H 1.838 0.274 -0.729", "H -1.100 -1.690 0.174", "H 1.814 -1.477 2.776", "H 1.480 1.046 3.197", "H 0.434 0.047 3.966", "H -1.058 -0.862 -2.135", "H -0.089 0.990 2.739", "H -1.458 0.204 0.973", "H 0.632 1.600 0.334", "H 0.213 -0.006 -2.521", "H -1.319 1.152 -1.753", "H -2.787 -2.280 -1.224", "H -1.550 -3.172 -1.477", "H 2.319 1.162 -2.750", "H 2.634 -0.351 -2.752"], "the products' complex": ["O -2.172 -1.789 -0.193", "Si -3.223 -0.618 -0.617", "O -2.914 0.777 0.167", "O -3.244 -0.493 -2.231", "N 3.337 1.852 -0.430", "F -4.712 -1.016 -0.174", "O -0.270 1.232 -0.665", "P 0.274 0.261 -1.826", "O 0.355 -1.193 -1.124", "O -0.788 0.253 -2.885", "O 1.677 0.615 -2.212", "O 1.288 -1.321 1.518", "O 1.294 1.388 1.485", "O -1.272 -2.023 2.262", "H -1.894 -1.875 0.773", "H 4.211 1.339 -0.280", "H -2.360 -0.214 -2.611", "H 3.554 2.818 -0.696", "H 2.759 1.384 -1.181", "H 0.316 1.323 0.144", "H 2.767 1.842 0.439", "H -0.535 -1.541 -0.860", "H -2.011 1.126 -0.002", "H 2.063 -1.874 1.703", "H 1.144 -1.366 0.547", "H 1.354 0.422 1.692", "H 0.943 1.822 2.277", "H -1.617 -1.343 2.861", "H -0.324 -1.786 2.118"], "intermediate 2": ["O 0.709 0.050 0.810", "Si 2.238 0.927 0.299", "O 1.661 1.449 -1.137", "O 3.138 -0.450 0.454", "N 3.880 1.882 -0.039", "F 2.023 1.890 1.604", "O -0.468 -1.489 -0.858", "P -1.206 -0.684 -1.914", "O -1.154 -1.439 -3.326", "O -2.765 -0.685 -1.601", "O -0.681 0.700 -2.147", "O -1.778 -2.668 1.229", "O -1.311 1.405 1.669", "O -3.232 -0.420 1.000", "H -2.809 -1.282 1.259", "H 3.717 2.883 -0.190", "H 2.671 -1.249 0.740", "H 4.360 1.534 -0.875", "H 4.547 1.804 0.737", "H 0.285 -0.608 0.150", "H 0.766 1.159 -1.467", "H -1.464 -2.360 -3.300", "H -3.000 -0.539 -0.637", "H -1.253 -2.328 0.462", "H -1.155 -2.695 1.970", "H -1.441 2.205 1.136", "H -2.081 0.821 1.457", "H -0.061 0.622 1.164", "H -4.136 -0.433 1.349"]}, "run_times": ["search by a learned potential (OrbMol-v2) plus a model of solvation (29 atoms): 658 s on 32 vCPUs (AMD EPYC).", "convergence of saddles, with the descents to their ends, by B3LYP-D4 in C-PCM water, in PySCF, 4 runs (29 atoms): 660 to 793 s each on 16 vCPUs (AMD EPYC).", "relaxation of the lowest candidates by B3LYP-D4 in C-PCM water, in PySCF, 4 runs (29 atoms): 505 to 797 s each on 16 vCPUs (AMD EPYC, Intel Xeon).", "vibrations by B3LYP-D4 in C-PCM water, in PySCF, 6 runs (29 atoms): 544 to 761 s each on 32 vCPUs (AMD EPYC, Intel Xeon).", "search by a learned potential (OrbMol-v2) plus a model of solvation, 4 runs (2 to 10 atoms): 11 to 237 s each on 4 vCPUs (AMD EPYC).", "relaxation of the lowest candidates by B3LYP-D4 in C-PCM water, in PySCF, 4 runs (2 to 10 atoms): 12 to 100 s each on 4 vCPUs (AMD EPYC, Intel Xeon).", "vibrations by B3LYP-D4 in C-PCM water, in PySCF, 4 runs (2 to 10 atoms): 7 to 106 s each on 4 vCPUs (AMD EPYC).", "search by a learned potential (OrbMol-v2) plus a model of solvation (19 atoms): 689 s on 16 vCPUs (Intel Xeon).", "relaxation of the lowest candidates by B3LYP-D4 in C-PCM water, in PySCF (19 atoms): 320 s on 8 vCPUs (AMD EPYC).", "vibrations by B3LYP-D4 in C-PCM water, in PySCF (19 atoms): 299 s on 16 vCPUs (AMD EPYC).", "def2-TZVPD single points in PySCF, in four functionals in SMD water, and in ωB97M-V also in C-PCM and a vacuum, 6 runs (29 atoms): 689 to 871 s each on 8 vCPUs (AMD EPYC, Intel Xeon).", "def2-TZVPD single points in PySCF, in four functionals in SMD water, and in ωB97M-V also in C-PCM and a vacuum, 5 runs (2 to 19 atoms): 11 to 360 s each on 4 vCPUs (AMD EPYC)."]}